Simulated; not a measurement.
{"formula": "BiScWO6", "space_group": "P-31c", "property": "orbital make-up of the electronic states", "method": {"name": "r²SCAN, with Löwdin's projections of the states", "program": "our DFT code", "known_error": "In our tests on 61 crystals, our DFT code and VASP agreed within 0.05 eV on a centre and 1 point on a share nine times in ten, but another choice of orbitals often changes a share by 10 to 60% of itself, and typically moves a centre by 0.1 eV, or by 0.3 for an early metal's d and 0.7 for a metal's p."}, "notes": ["Our DFT code projects the states on free atoms' orbitals, made orthogonal by Löwdin's method, and our own script averages over energy, so counts and shares are approximate.", "A shell's centre is the mean energy of the middle 80% of its filled states, over all its element's atoms, and its marks are the means around their 10% and 90% points. Its count includes its share of the bonds, so a formally empty shell has one too.", "What a shell has below the lowest energy that is counted, as in the 2s bands of N, O and F, is left out, so its count can be short.", "Energies are from the valence-band top, and states are counted down to −12 eV, or −17 for Bi 6s. A shell may have gaps between its marks, so its centre is a mean and needn't be a level. Weight in a distant band can pull a mark far out, and the centre too.", "The shares of the highest filled and the lowest empty state are means over any states that are degenerate with them. Those within 0.3 eV can differ, since a flatter band nearby can outweigh that state.", "The rest of the states lies in shells that aren't named, such as most elements' outer s, or in no orbital, as between the atoms. Most metals' empty p shells aren't projected on, so their neighbours' counts and shares take in part of that weight.", "The d shell of Sc is wide enough to take in part of the neighbours' states, so its weight in the filled states can be too high.", "These states are calculated without spin–orbit coupling, which would split Bi 6p and W 5d.", "The remaining notes are on the crystal's structure and ground state.", "The gap in r²SCAN is typically 20 to 30% too narrow, by our tests.", "With spin–orbit coupling a gap in r²SCAN is usually too narrow, so it needn't be nearer the real one than the gap without."], "values": {"filled_shells": {"Bi 6s": {"electrons_per_atom": 1.8, "centre_eV": -8.71, "lower_mark_eV": -10.3, "upper_mark_eV": -1.2}, "Bi 6p": {"electrons_per_atom": 1.1, "centre_eV": -4.81, "lower_mark_eV": -6.2, "upper_mark_eV": -2.7}, "Sc 3d": {"electrons_per_atom": 1.2, "centre_eV": -3.79, "lower_mark_eV": -5.8, "upper_mark_eV": -2.0}, "W 5d": {"electrons_per_atom": 3.0, "centre_eV": -5.33, "lower_mark_eV": -6.2, "upper_mark_eV": -3.6}, "O 2p": {"electrons_per_atom": 4.9, "centre_eV": -3.4, "lower_mark_eV": -5.8, "upper_mark_eV": -1.6}}, "shares_within_0.3_eV_of_the_valence_band_top_percent": {"O 2p": 78, "Bi 6s": 18, "W 5d": 1, "the rest": 2}, "shares_within_0.3_eV_of_the_conduction_band_bottom_percent": {"W 5d": 56, "Bi 6p": 21, "O 2p": 15, "Sc 3d": 3, "the rest": 4}, "shares_of_the_highest_filled_state_percent": {"O 2p": 80, "Bi 6s": 18, "the rest": 2}, "shares_of_the_lowest_empty_state_percent": {"W 5d": 57, "Bi 6p": 24, "O 2p": 12, "Sc 3d": 3, "the rest": 4}}, "structure": {"cell": {"a": 5.317, "c": 9.769}, "sites": [["Bi", "2b", 0, 0, 0], ["Sc", "2c", "1/3", "2/3", 0.25], ["W", "2d", "2/3", "1/3", 0.25], ["O", "12i", 0.0239, 0.377, 0.6402]], "relaxed_in": "r²SCAN", "starting_structure": "a calculated one from the Alexandria database"}, "ground_state": {"method": "r²SCAN", "program": "our DFT code", "energy_above_hull_meV_per_atom": 41, "magnetic_order": "none"}, "run_times": {"this_property": ["Our DFT code, r²SCAN single point with density of states (18 atoms, 108 k-points, 864-point k-mesh for the density of states): 14 s on 16 vCPUs (AMD EPYC)."]}}